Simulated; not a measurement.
{"formula": "Na8Ti5O14", "space_group": "P-1", "property": "band gap", "method": {"name": "HSE06, without phonons or spin–orbit coupling, but for the values that name the coupling", "program": "dft"}, "notes": ["Coordinates of k are in the reciprocal axes of the conventional cell."], "structure": {"cell": {"a": 8.335, "b": 8.52, "c": 10.51, "alpha": 104.15, "beta": 102.15, "gamma": 112.53}, "sites": [["Na", "1a", 0, 0, 0], ["Na", "1h", 0.5, 0.5, 0.5], ["Na", "2i", 0.0524, 0.8229, 0.4857], ["Na", "2i", 0.0653, 0.6283, 0.9351], ["Na", "2i", 0.125, 0.4872, 0.3903], ["Na", "2i", 0.1913, 0.1228, 0.3307], ["Na", "2i", 0.209, 0.918, 0.795], ["Na", "2i", 0.3163, 0.8335, 0.3231], ["Na", "2i", 0.3873, 0.0221, 0.1159], ["Ti", "2i", 0.1216, 0.2744, 0.8452], ["Ti", "2i", 0.2838, 0.5741, 0.7092], ["Ti", "2i", 0.3117, 0.387, 0.1742], ["Ti", "2i", 0.3534, 0.2226, 0.6497], ["Ti", "2i", 0.4651, 0.6776, 0.0309], ["O", "2i", 0.0616, 0.41, 0.7424], ["O", "2i", 0.0936, 0.2585, 0.1888], ["O", "2i", 0.0967, 0.8539, 0.1423], ["O", "2i", 0.1235, 0.1021, 0.6901], ["O", "2i", 0.1783, 0.6724, 0.6155], ["O", "2i", 0.228, 0.4906, 0.0304], ["O", "2i", 0.2527, 0.3606, 0.5631], ["O", "2i", 0.286, 0.206, 0.9841], ["O", "2i", 0.3191, 0.0491, 0.5039], ["O", "2i", 0.3529, 0.7595, 0.9085], ["O", "2i", 0.3938, 0.6022, 0.3256], ["O", "2i", 0.4179, 0.4524, 0.8555], ["O", "2i", 0.4566, 0.3, 0.273], ["O", "2i", 0.4805, 0.1521, 0.8022]], "relaxed_in": "r²SCAN", "starting_structure": "a calculated one from the Materials Project"}, "values": {"band_gap_eV": 5.33, "gap_type": "indirect, but nearly direct", "valence_top_at": "zone-boundary point k = (0, 0, 0.5)", "conduction_bottom_at": "zone-boundary point k = (0.5, 0, 0)", "least_direct_gap_eV": 5.35, "least_direct_gap_at": "zone-boundary point k = (0.5, 0, 0)", "band_gap_with_spin_orbit_eV": 5.32}, "ground_state": {"method": "r²SCAN", "program": "dft", "energy_above_hull_meV_per_atom": 0, "band_gap_eV": 4.09, "magnetic_order": "none"}, "notes_on_the_results": {"notes": ["The gap with spin–orbit coupling is HSE06's, less the 0.01 eV that the coupling takes from the gap in r²SCAN on this structure."], "on_the_method": {"known_error": "In our tests on 35 oxides of early transition metals to which it gave over 4 eV, HSE06's gap was always wider than the measured one, mostly an edge of absorption, by 1.0 eV on average."}}, "run_times": {"this_property": ["HSE06 single point with band energies (54 atoms, 12 k-points, bands at 10 k-points): 36 s on 32 vCPUs (AMD EPYC).", "r²SCAN+SOC single point with band energies (54 atoms, 18 k-points, with a search for the band edges over many further k-points): 62 s on 16 vCPUs (AMD EPYC).", "Together these used 36 vCPU-minutes.", "Of these, the runs added for a study of the band edges with spin–orbit coupling (methods run: r²SCAN+SOC) used 17 vCPU-minutes.", "A calculation may also rest on runs that weren't added for it."]}}